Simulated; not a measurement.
{"formula": "Ca2MgIrO6", "space_group": "P2_1/c", "property": "infrared spectrum", "method": {"name": "r²SCAN, from the harmonic vibrations at Γ and the Born charges, with those charges from Berry phases, and with the electronic permittivity in HSE06", "program": "dft", "known_error": "In our tests of r²SCAN on 200 measured infrared and Raman lines of 41 crystals, half of the frequencies were within 1.6% and nine in ten within 7%, soft ones worst, but no intensity was compared with a measurement; none of those tests was on a magnet."}, "notes": ["In our tests HSE06's electronic permittivity was 5% below the measured one in MnO, and 7 to 25% below PBEsol+U's in four oxides.", "By symmetry, the optical modes are 12Ag + 12Bg, seen in Raman spectra alone; and 17Au + 16Bu, seen in infrared spectra alone.", "Only a few kinds of bond are examined in naming a mode's motion, so it may also stretch others.", "The magnetic order has less symmetry than the atoms, and the modes are averaged over its domains, so any splitting that it causes is left out.", "The lines are at their harmonic, transverse frequencies. Stability away from Γ wasn't calculated. Intensities are areas, averaged over directions and for a mole of the formula as it's written. A relative one has the largest as 100, and is null where symmetry forbids the line. Brackets give the direction of the field that is absorbed. Only the main shares of the kinetic energy are given.", "The remaining notes are on the crystal's structure and ground state.", "The ground state's band edges weren't searched for again with spin–orbit coupling, so its gap with that may be too wide. The ground state's two gaps alone don't show whether spin–orbit coupling has inverted the bands.", "The magnetic orders were compared without spin–orbit coupling, which is strong on Ir, and can change which is lowest.", "r²SCAN can choose the wrong magnetic order, or give one to a crystal that really has none."], "caution": "Some of these results are doubtful; see the notes after them.", "structure": {"cell": {"a": 5.384, "b": 5.546, "c": 9.377, "beta": 125.02}, "sites": [["Ca", "4e", 0.2614, 0.0548, 0.7486], ["Mg", "2a", 0, 0, 0], ["Ir", "2d", 0.5, 0, 0.5], ["O", "4e", 0.1688, 0.0263, 0.258], ["O", "4e", 0.2554, 0.6961, 0.0445], ["O", "4e", 0.3565, 0.214, 0.0487]], "relaxed_in": "r²SCAN", "starting_structure": "a calculated one from the Alexandria database"}, "values": {"infrared_active_lines": 33, "strongest_line_cm-1": 617, "its_intensity_km_per_mol": 1368, "total_intensity_km_per_mol": 9968, "highest_polar_longitudinal_frequency_cm-1": 762, "lines": [{"frequency_cm-1": 98, "symmetry": "Au (∥ b)", "relative_intensity": 0, "raman_active": false, "kinetic_energy": "Ir 60%, O 20%, Ca 18%"}, {"frequency_cm-1": 114, "symmetry": "Bu (⊥ b)", "relative_intensity": 1, "raman_active": false, "kinetic_energy": "Ir 71%, O 19%"}, {"frequency_cm-1": 147, "symmetry": "Au (∥ b)", "relative_intensity": 0, "raman_active": false, "kinetic_energy": "Ir 78%"}, {"frequency_cm-1": 157, "symmetry": "Au (∥ b)", "relative_intensity": 1, "raman_active": false, "kinetic_energy": "Ca 82%"}, {"frequency_cm-1": 159, "symmetry": "Ag", "relative_intensity": null, "raman_active": true, "kinetic_energy": "O 75%, Ca 25%"}, {"frequency_cm-1": 169, "symmetry": "Bg", "relative_intensity": null, "raman_active": true, "kinetic_energy": "Ca 78%, O 22%"}, {"frequency_cm-1": 169, "symmetry": "Ag", "relative_intensity": null, "raman_active": true, "kinetic_energy": "Ca 85%, O 15%"}, {"frequency_cm-1": 182, "symmetry": "Bu (⊥ b)", "relative_intensity": 18, "raman_active": false, "kinetic_energy": "Ca 75%, O 15%"}, {"frequency_cm-1": 185, "symmetry": "Bu (⊥ b)", "relative_intensity": 13, "raman_active": false, "kinetic_energy": "Ca 68%, Ir 19%"}, {"frequency_cm-1": 188, "symmetry": "Au (∥ b)", "relative_intensity": 5, "raman_active": false, "kinetic_energy": "Ca 67%"}, {"frequency_cm-1": 190, "symmetry": "Ag", "relative_intensity": null, "raman_active": true, "kinetic_energy": "Ca 84%, O 16%"}, {"frequency_cm-1": 196, "symmetry": "Bg", "relative_intensity": null, "raman_active": true, "kinetic_energy": "O 71%, Ca 29%"}, {"frequency_cm-1": 208, "symmetry": "Bu (⊥ b)", "relative_intensity": 16, "raman_active": false, "kinetic_energy": "Ca 65%, O 15%"}, {"frequency_cm-1": 208, "symmetry": "Bg", "relative_intensity": null, "raman_active": true, "kinetic_energy": "O 76%, Ca 24%"}, {"frequency_cm-1": 213, "symmetry": "Bg", "relative_intensity": null, "raman_active": true, "kinetic_energy": "Ca 51%, O 49%"}, {"frequency_cm-1": 223, "symmetry": "Au (∥ b)", "relative_intensity": 14, "raman_active": false, "kinetic_energy": "Ca 72%, Ir 17%"}, {"frequency_cm-1": 244, "symmetry": "Bg", "relative_intensity": null, "raman_active": true, "kinetic_energy": "Ca 81%, O 19%"}, {"frequency_cm-1": 249, "symmetry": "Ag", "relative_intensity": null, "raman_active": true, "kinetic_energy": "Ca 72%, O 28%"}, {"frequency_cm-1": 258, "symmetry": "Ag", "relative_intensity": null, "raman_active": true, "kinetic_energy": "O 87%"}, {"frequency_cm-1": 280, "symmetry": "Au (∥ b)", "relative_intensity": 0, "raman_active": false, "kinetic_energy": "O 87%"}, {"frequency_cm-1": 282, "symmetry": "Au (∥ b)", "relative_intensity": 29, "raman_active": false, "kinetic_energy": "Mg 55%, O 39%"}, {"frequency_cm-1": 303, "symmetry": "Ag", "relative_intensity": null, "raman_active": true, "kinetic_energy": "O 86%"}, {"frequency_cm-1": 304, "symmetry": "Bu (⊥ b)", "relative_intensity": 40, "raman_active": false, "kinetic_energy": "O 68%, Mg 23%"}, {"frequency_cm-1": 312, "symmetry": "Bg", "relative_intensity": null, "raman_active": true, "kinetic_energy": "O 72%, Ca 28%"}, {"frequency_cm-1": 313, "symmetry": "Au (∥ b)", "relative_intensity": 1, "raman_active": false, "kinetic_energy": "O 89%"}, {"frequency_cm-1": 315, "symmetry": "Bu (⊥ b)", "relative_intensity": 7, "raman_active": false, "kinetic_energy": "O 47%, Mg 36%"}, {"frequency_cm-1": 317, "symmetry": "Bu (⊥ b)", "relative_intensity": 49, "raman_active": false, "kinetic_energy": "Mg 53%, O 32%"}, {"frequency_cm-1": 328, "symmetry": "Bu (⊥ b)", "relative_intensity": 13, "raman_active": false, "kinetic_energy": "O 67%"}, {"frequency_cm-1": 328, "symmetry": "Au (∥ b)", "relative_intensity": 2, "raman_active": false, "kinetic_energy": "Mg 59%, O 30%"}, {"frequency_cm-1": 332, "symmetry": "Bu (⊥ b)", "relative_intensity": 25, "raman_active": false, "kinetic_energy": "Mg 49%, O 39%"}, {"frequency_cm-1": 342, "symmetry": "Au (∥ b)", "relative_intensity": 19, "raman_active": false, "kinetic_energy": "Mg 60%, O 22%"}, {"frequency_cm-1": 366, "symmetry": "Ag", "relative_intensity": null, "raman_active": true, "kinetic_energy": "O 95%"}, {"frequency_cm-1": 369, "symmetry": "Au (∥ b)", "relative_intensity": 69, "raman_active": false, "kinetic_energy": "O 71%"}, {"frequency_cm-1": 370, "symmetry": "Au (∥ b)", "relative_intensity": 3, "raman_active": false, "kinetic_energy": "O 57%, Mg 30%", "motion": "stretches Mg–O"}, {"frequency_cm-1": 386, "symmetry": "Bg", "relative_intensity": null, "raman_active": true, "kinetic_energy": "O 94%"}, {"frequency_cm-1": 390, "symmetry": "Bu (⊥ b)", "relative_intensity": 35, "raman_active": false, "kinetic_energy": "O 67%, Mg 20%"}, {"frequency_cm-1": 393, "symmetry": "Bu (⊥ b)", "relative_intensity": 3, "raman_active": false, "kinetic_energy": "O 49%, Mg 45%", "motion": "stretches Mg–O"}, {"frequency_cm-1": 406, "symmetry": "Bu (⊥ b)", "relative_intensity": 65, "raman_active": false, "kinetic_energy": "O 61%, Mg 23%"}, {"frequency_cm-1": 430, "symmetry": "Ag", "relative_intensity": null, "raman_active": true, "kinetic_energy": "O 100%"}, {"frequency_cm-1": 431, "symmetry": "Bu (⊥ b)", "relative_intensity": 4, "raman_active": false, "kinetic_energy": "O 87%"}, {"frequency_cm-1": 434, "symmetry": "Au (∥ b)", "relative_intensity": 2, "raman_active": false, "kinetic_energy": "O 75%, Mg 16%"}, {"frequency_cm-1": 437, "symmetry": "Bg", "relative_intensity": null, "raman_active": true, "kinetic_energy": "O 98%"}, {"frequency_cm-1": 438, "symmetry": "Ag", "relative_intensity": null, "raman_active": true, "kinetic_energy": "O 100%"}, {"frequency_cm-1": 459, "symmetry": "Bg", "relative_intensity": null, "raman_active": true, "kinetic_energy": "O 99%"}, {"frequency_cm-1": 465, "symmetry": "Au (∥ b)", "relative_intensity": 4, "raman_active": false, "kinetic_energy": "O 74%, Mg 20%", "motion": "stretches Mg–O"}, {"frequency_cm-1": 578, "symmetry": "Ag", "relative_intensity": null, "raman_active": true, "kinetic_energy": "O 100%", "motion": "stretches Ir–O"}, {"frequency_cm-1": 584, "symmetry": "Bg", "relative_intensity": null, "raman_active": true, "kinetic_energy": "O 100%", "motion": "stretches Ir–O"}, {"frequency_cm-1": 592, "symmetry": "Ag", "relative_intensity": null, "raman_active": true, "kinetic_energy": "O 100%", "motion": "stretches Ir–O"}, {"frequency_cm-1": 617, "symmetry": "Au (∥ b)", "relative_intensity": 100, "raman_active": false, "kinetic_energy": "O 94%", "motion": "stretches Ir–O"}, {"frequency_cm-1": 618, "symmetry": "Bu (⊥ b)", "relative_intensity": 26, "raman_active": false, "kinetic_energy": "O 93%", "motion": "stretches Ir–O"}, {"frequency_cm-1": 630, "symmetry": "Bu (⊥ b)", "relative_intensity": 88, "raman_active": false, "kinetic_energy": "O 94%", "motion": "stretches Ir–O"}, {"frequency_cm-1": 637, "symmetry": "Au (∥ b)", "relative_intensity": 0, "raman_active": false, "kinetic_energy": "O 91%", "motion": "stretches Ir–O"}, {"frequency_cm-1": 638, "symmetry": "Bu (⊥ b)", "relative_intensity": 75, "raman_active": false, "kinetic_energy": "O 92%", "motion": "stretches Ir–O"}, {"frequency_cm-1": 662, "symmetry": "Au (∥ b)", "relative_intensity": 0, "raman_active": false, "kinetic_energy": "O 90%", "motion": "stretches Ir–O"}, {"frequency_cm-1": 698, "symmetry": "Bg", "relative_intensity": null, "raman_active": true, "kinetic_energy": "O 99%", "motion": "stretches Ir–O and Mg–O"}, {"frequency_cm-1": 727, "symmetry": "Bg", "relative_intensity": null, "raman_active": true, "kinetic_energy": "O 100%", "motion": "stretches Ir–O"}, {"frequency_cm-1": 759, "symmetry": "Ag", "relative_intensity": null, "raman_active": true, "kinetic_energy": "O 100%", "motion": "stretches Ir–O"}]}, "ground_state": {"method": "r²SCAN", "program": "dft", "energy_above_hull_meV_per_atom": 0, "magnetic_order": "antiferromagnetic"}, "notes_on_the_results": {"notes": ["The second strongest line, at 630 cm⁻¹, is 88% as strong as the strongest, so a small error could make them change places.", "The Born charges, as means over directions and each element's atoms, are 2.45 for Ca, 3.09 for Mg, 6.24 for Ir and −2.37 for O. A line's dipole needn't follow from the mean Born charges, since their principal values run from −3.96 to −1.53 for O.", "Spin–orbit coupling may invert the bands, and these values, which leave it out, could then be far off.", "The remaining notes are on the crystal's structure and ground state.", "Without a U, the gap in r²SCAN of a compound with moments on an open d shell can be several times too narrow."]}, "run_times": {"this_property": ["r²SCAN finite-difference Γ-point phonons with their ground state (40 atoms, 90 k-points, spin-polarised): 63 min on 16 vCPUs (Intel Xeon).", "r²SCAN single point with Berry-phase polarisation, 61 runs (40 atoms, 5×5×5 k-mesh, spin-polarised): 47 s to 5.5 min each on 16 vCPUs, summing to 2.9 h.", "HSE06 single point (40 atoms, 16 k-points, spin-polarised): 79 s on 16 vCPUs (Intel Xeon).", "HSE06 DFPT permittivity and Born charges with their ground state (40 atoms, 16 k-points, further k-points of its own for the field's response, spin-polarised): 35 min on 32 vCPUs (Intel Xeon).", "Together these used 82 vCPU-hours."]}}